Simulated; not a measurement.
{"formula": "LiSr4Tl3", "space_group": "R-3m", "property": "plasma frequency and Fermi velocity", "method": {"name": "r²SCAN", "program": "The DFT code and BoltzTraP2 26.3.1", "known_error": "In our tests on 28 metals, its plasma frequencies missed the measured ones by 13% in the median and were mostly too high, most of all in the magnets Fe and FeSn, at 1.7 and 2.6 times the measured."}, "notes": ["BoltzTraP2 interpolated the bands from 213 irreducible k-points. The sums over the Fermi surface are at 300 K, without spin–orbit coupling. The plasma frequency is Drude's, unscreened. All electrons are taken to have one mean free path λ, which isn't calculated. Correlations that make electrons heavier are left out.", "These are the figures of the magnetic order that is given, and can change much with that order."], "caution": "The crystal's structure or ground state is in some doubt; see the notes after the results.", "values": {"plasma_frequency_eV": 3.07, "rms_fermi_velocity_1e5_m_per_s": 5.13, "resistivity_times_mean_free_path_1e-16_ohm_m2": 28.0, "lowest_plasma_frequency_eV": 3.02, "highest_plasma_frequency_eV": 3.17, "resistivity_times_mean_free_path_along_best_axis_1e-16_ohm_m2": 26.1, "resistivity_times_mean_free_path_along_worst_axis_1e-16_ohm_m2": 29.1, "spin_polarisation_of_current_percent": -71}, "structure": {"cell": {"a": 5.775, "c": 28.351}, "sites": [["Li", "3a", 0, 0, 0], ["Sr", "6c", 0, 0, 0.1278], ["Sr", "6c", 0, 0, 0.3781], ["Tl", "3b", 0, 0, 0.5], ["Tl", "6c", 0, 0, 0.2548]], "relaxed_in": "r²SCAN", "starting_structure": "a calculated one from the Alexandria database"}, "ground_state": {"method": "r²SCAN", "program": "dft", "energy_above_hull_meV_per_atom": 2, "magnetic_order": "ferrimagnetic"}, "notes_on_the_results": {"notes": ["The plasma frequency is 3.02 eV in the ab plane and 3.17 along c, with a root mean square of 3.07.", "The resistivity times λ is 29.1 × 10⁻¹⁶ Ω m² in the ab plane and 26.1 along c, with a harmonic mean of 28.0.", "The mean plasma frequency is 1.17 eV for the majority spin and 2.84 eV for the minority spin, which add in squares. In these sums the two spins have 0.11 and 0.36 states per eV and atom, with root-mean-square velocities of 3.96 and 5.45 × 10⁵ m/s. With one relaxation time, the current's spin polarisation is 71%, in favour of the minority spin.", "The remaining notes are on the crystal's structure and ground state.", "DFT often gives a metal weak moments that the real one lacks, so this one's may not be real.", "Spin–orbit coupling takes the ground state's density of states at the Fermi level from 0.49 to 0.60 per eV per atom."]}, "run_times": {"this_property": ["r²SCAN single point with band energies, 5 runs (8 atoms, 392 k-points, spin-polarised): from 12 s (bands at 35 k-points) to 47 s (bands at 320 k-points) on 16 vCPUs, summing to 2.7 min.", "BoltzTraP2, band interpolation and Boltzmann transport, 3 runs (8 atoms): from 4 s (9 bands, 35 irreducible k-points) to 7 s (10 bands, 213 irreducible k-points) on 4 vCPUs (AMD EPYC), summing to 17 s.", "Together these used 44 vCPU-minutes."]}}